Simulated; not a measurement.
{"formula": "RbYS2", "space_group": "R-3m", "property": "point defect", "of": {"defect": "Mg on Y's site"}, "method": {"name": "r²SCAN+rVV10 supercell at one k-point, searched from several starting structures in PBEsol, corrected for its size, and set against HSE06's band edges", "program": "VASP 6.6.1, with our DFT code for the band edges and the permittivity, and pydefect 0.10.1 for the correction", "known_error": "Twenty-four acceptors' levels were 0.26 eV from measured ones on average, and mostly too deep, and localised holes were up to 0.8 eV too deep; formation energies were 0.5 eV off for Schottky and Frenkel pairs, nearly all in halides, and a like calculation of neutral oxygen vacancies was 0.8 eV off."}, "notes": ["Charges from +1 to −1 were calculated, in a supercell of 48 atoms whose images lie 11.4 Å apart. There, at one mean-value k-point, away from Γ, VASP relaxed nine defect structures with PBEsol, and then, with r²SCAN+rVV10, the best at each charge that the defect held. A relaxation stops, often at its first step in the second functional, once it is predicted to gain under 4 meV more in the first or 8 meV in the second, and that gain is counted. One that runs out of steps may have up to 50 meV left. The size correction (after Kumagai and Oba) uses a static permittivity of 7.2 to 12.4 by axis.", "The remaining notes are on the crystal's structure and ground state.", "The gap in r²SCAN+rVV10 is typically 20 to 30% too narrow, by our tests."], "caution": "Some of these results are doubtful; see the notes after them.", "structure": {"cell": {"a": 4.046, "c": 22.828}, "sites": [["Rb", "3a", 0, 0, 0], ["Y", "3b", 0, 0, 0.5], ["S", "6c", 0, 0, 0.2313]], "relaxed_in": "r²SCAN+rVV10", "starting_structure": "a measured one from the Crystallography Open Database"}, "values": {"host_band_gap_eV": 3.27, "stable_charges": [1, 0, -1], "transition_levels": [{"charges": "+1/0", "above_valence_band_eV": null, "below_conduction_band_eV": null}, {"charges": "0/-1", "above_valence_band_eV": 0.68, "below_conduction_band_eV": 2.59, "kind": "hole localised at the defect"}], "formation_energy_with_fermi_level_at_valence_band_top_eV": {"+1": 1.03, "0": 1.38, "-1": 2.05}, "formation_energy_with_fermi_level_in_mid_gap_eV": 0.42, "growth_for_these_energies": {"favours_the_defect": "most", "chemical_potentials_from_elements_at_0_K_eV": {"Mg": -3.08, "Y": -6.13}, "in_equilibrium_with": ["solid MgS from the Materials Project", "solid Rb₂S₃ from the Materials Project", "solid Rb₂Mg₃S₄ (structure by analogy)"]}, "unpaired_electrons": {"+1": 0, "0": 1, "-1": 0}, "capture_of_a_carrier": {"charge_before": 0, "captures": "electron", "zero_phonon_line_eV": 2.59, "relaxation_energy_eV": 0.82, "mean_phonon_energy_meV": 27, "huang_rhys_factor": 30.7, "classical_barrier_to_nonradiative_capture_eV": 0.95, "emission_peak_if_radiative_eV": 1.77, "emission_width_at_300_K_eV": 0.51}}, "ground_state": {"method": "r²SCAN+rVV10", "program": "our DFT code", "energy_above_hull_meV_per_atom": 0, "magnetic_order": "none"}, "notes_on_the_results": {"notes": ["Aligned by the mean electrostatic potential, HSE06's valence-band top lies 0.37 eV below r²SCAN+rVV10's, and its conduction-band bottom 0.24 eV above r²SCAN+rVV10's, whose gap is 2.66 eV with the supercell's settings. Unless it is said below, a deep level stays put while those edges move, so its depth changes by that edge's shift.", "The level (+1/0) isn't settled, since if the localised hole comes out too deep, it comes out too near the valence band. The crossing (+1/−1) doesn't depend on that, and lies 0.51 eV above the valence-band top. At the level (0/−1) the hole is localised on a pair of S that were 3.72 Å apart. Its energy is taken from the orbital that it empties, in the distorted cell with that orbital filled, since r²SCAN would spread it out, and moves with the valence-band top from r²SCAN to HSE06.", "At a charge of −1, it has 6 S at 2.72 to 2.76 Å, where Y had 6 S at 2.76 Å. At a charge of +1, it has 6 S at 2.47 to 2.81 Å, where Y had 6 S at 2.76 Å, and lies 0.5 Å off the site, and 2 S atoms have moved 0.8 Å towards the defect's site, and two S have formed a bond of 2.15 Å. At a charge of 0 the defect has the localised hole. It is shared by two S, which close from 3.72 to 3.22 Å and hold 38% of its orbital each.", "At a charge of 0 the defect can capture an electron from the conduction-band bottom, which frees 2.59 eV. The atoms then move, by 3.2 amu^½ Å in mass-weighted distance, and give 0.82 eV to phonons, so the emission peaks at 1.77 eV. Of that relaxation, 0.22 eV is the correction for the cell's size, mostly for the ions' polarisation beyond it. The motion and its forces are only those within the cell. By the forces that set off that motion, the phonons' mean energy is 27 meV, and so the Huang–Rhys factor is 31. That makes the band 0.35 eV wide at half its height in the cold, and 0.51 eV at 300 K. The two states' parabolas cross 0.95 eV up, which is the classical barrier to capture without light. Any error in HSE06's gap passes into these energies. Stiff modes rule the phonons' mean energy, so the Huang–Rhys factor is a lower bound. In our tests in GaN, this method's emission peaks were 0.15 to 0.9 eV too low.", "These numbers aren't settled, and are only for information. Counted from the valence-band top, the runs put the level (+1/0) at 0.35 eV.", "With the Fermi level less than 1.21 eV below the conduction-band bottom its energy is below zero, so it would form until it had pushed the Fermi level back.", "The charge 0 is stable by only 0.17 eV, which is within this method's error, so it may not be stable at all. This Mg has no valence electron left to give once the defect's charge is −1, so at +1 the further holes are on the host's atoms. Only the nearest neighbours are listed, so longer bonds may be left out. HSE06 often makes so wide a gap too narrow, by a few tenths of an eV or, in the widest, by over 2 eV, so levels may lie further from one edge or both than is given, and one just inside the true gap may be missed. The edges' error also passes into the formation energies of charged states, and of those with a shallow or localised carrier."]}, "run_times": {"this_property": ["Our DFT code, r²SCAN single point, 2 runs (4 atoms): 4 s (100 k-points) and 6 s (392 k-points) on 4 vCPUs (AMD EPYC).", "Our DFT code, r²SCAN single point with band energies, 2 runs (4 atoms, 100 k-points): 4 s (bands at 8 k-points) and 6 s (bands at 68 k-points) on 4 vCPUs (AMD EPYC).", "Our DFT code, HSE06 single point (4 atoms, 100 k-points): 10 s on 16 vCPUs (AMD EPYC).", "Our DFT code, r²SCAN single point with band energies (4 atoms, 196 k-points, bands at 4 k-points): 5 s on 4 vCPUs (AMD EPYC).", "Our DFT code, r²SCAN DFPT Γ-point phonons, permittivity and Born charges with their ground state (4 atoms, 100 k-points, further k-points of its own for the field's response): 23 s on 4 vCPUs (AMD EPYC).", "pydefect, finite-size charge corrections, 12 runs: 2 to 3 s each on 4 vCPUs (AMD EPYC), summing to 26 s.", "Its runs, timed or not, include those on the perfect crystal, and any on an element, but not those behind its hull of competing phases."]}}